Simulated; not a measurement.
{"formula": "Na3GeTe3", "space_group": "P2_1/c", "property": "refractive index and optical absorption", "method": {"name": "r²SCAN+rVV10 by independent particles, moved to HSE06's gap, without excitons, local fields, phonons or spin–orbit coupling", "program": "dft", "known_error": "In our tests on 54 crystals with direct gaps over 1.2 eV, it missed the refractive index measured below the gap by 3% on average, while Abbe numbers were about a quarter too high, and absorption near the edge was often only half the measured."}, "notes": ["If p, d or f levels of Te form a band edge, spin–orbit coupling mixes them, which can brighten a weak or forbidden transition, though not one that parity forbids, and can shrink the spread between polarisations.", "The onsets share the error of HSE06's gap. In our tests on 150 semiconductors to which it gave 1 to 4 eV, HSE06 missed the measured gap by 0.3 eV on average, and was up to about 1 eV too narrow in ionic ones.", "Coordinates of k are in the reciprocal axes of the conventional cell.", "The remaining notes are on the crystal's structure and ground state.", "The gap in r²SCAN+rVV10 is typically 20 to 30% too narrow, by our tests."], "caution": "Some of these results are doubtful; see the notes after them.", "structure": {"cell": {"a": 8.829, "b": 12.828, "c": 8.876, "beta": 119.94}, "sites": [["Na", "4e", 0.0066, 0.1539, 0.0236], ["Na", "4e", 0.232, 0.0606, 0.528], ["Na", "4e", 0.4677, 0.7284, 0.2198], ["Ge", "4e", 0.3471, 0.0096, 0.9647], ["Te", "4e", 0.1586, 0.6244, 0.2282], ["Te", "4e", 0.2501, 0.1987, 0.8641], ["Te", "4e", 0.3413, 0.529, 0.7464]], "relaxed_in": "r²SCAN+rVV10", "starting_structure": "a calculated one from the Materials Project"}, "values": {"refractive_index_at_long_wavelengths": 2.5, "electronic_permittivity": 6.25, "refractive_index_at_589_nm": 3.0, "refractive_index_at_589_nm_by_polarisation": {"at 4° from c": 2.84, "along b": 2.96, "nearly perpendicular to the bc plane": 3.2}, "birefringence_at_long_wavelengths": 0.13, "birefringence_at_589_nm": 0.361, "abbe_number": null, "onset_of_direct_absorption_at_1_per_μm_eV": 2.09, "onset_above_band_gap_eV": 0.03, "onset_of_direct_absorption_at_10_per_μm_eV": 2.4, "direct_absorption_at_589_nm_per_μm": 1.2, "efficiency_of_an_ideal_solar_cell_0.5_μm_thick_by_direct_absorption_percent": 20.3}, "ground_state": {"method": "r²SCAN+rVV10", "program": "dft", "energy_above_hull_meV_per_atom": 11, "magnetic_order": "none"}, "notes_on_the_results": {"notes": ["Every transition is moved up by 0.44 eV, which makes the least direct gap 2.06 eV, as in HSE06. That is also its band gap.", "The transition across r²SCAN+rVV10's least direct gap, at a point near k = (0.14, 0, −0.29), is weak: its Kane energy 2|p|²/m is 0.76 eV, as a mean over polarisations. The first transition at that point whose mean Kane energy is 1 eV or more lies 1.29 eV higher.", "Some polarisation reaches 1 per μm at 2.06 eV, and at 2.34 eV all of them do, a spread of 0.28 eV. The first polarisation lies at 13° from a and the last at 14° from c, 87° apart.", "Up to 9 eV, the mean ε₂, smoothed by 0.1 eV, has peaks of 4.4 at 2.8 eV, 8.9 at 5.0 eV and 9.3 at 6.2 eV.", "Light of 589 nm lies above the direct gap, so the index there is the real part of a complex one, which we haven't tested and which can change fast with the wavelength. The mean index rises by 0.2406 from 656 to 486 nm, for an Abbe number of 8.3, which doesn't count, since the crystal absorbs at or near those wavelengths.", "Sunlight (AM1.5G) offers 13.3 mA/cm² above the band gap of 2.06 eV, of which a film 500 nm thick on a mirror, with no reflection at its front, absorbs 12.5. With only the radiative loss of a perfect absorber with that gap, a film's efficiency would be 20.3%.", "Spin–orbit coupling, which is left out, narrows the least direct gap by 0.06 eV, and may move the onsets by as much.", "The remaining notes are on the crystal's structure and ground state.", "Learned potentials relaxed some other structures of this formula and put them higher, and DFT didn't calculate them, so one may still be lower."]}, "run_times": {"this_property": ["HSE06 single point with band energies (28 atoms, 10 k-points, bands at 10 k-points): 84 s on 32 vCPUs (Intel Xeon).", "r²SCAN+rVV10 single point with independent-particle optics (28 atoms, 24 k-points, 329 bands, k·p interpolation between the k-points): 88 s on 16 vCPUs (AMD EPYC).", "r²SCAN+rVV10 single point with independent-particle optics (28 atoms, 24 k-points, 1 k-point for the optics, 53 empty bands): 44 s on 16 vCPUs (AMD EPYC).", "Together these used 80 vCPU-minutes."]}}